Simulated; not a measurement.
{"formula": "CdThBr6", "space_group": "R-3", "property": "effective masses", "method": {"name": "r²SCAN+rVV10 without spin–orbit coupling or phonons, as the bare bands' conductivity masses, averaged over each edge's carriers at 300 K", "program": "The DFT code and BoltzTraP2 26.3.1"}, "notes": ["A carrier's mass is the harmonic mean over directions.", "The distance to the next band is the least at one k-point, among the states within 0.1 eV of the edge.", "In reality an actinide's 5f bands are much changed by spin–orbit coupling and by correlation, which are left out, so the figures for any edge that is made of them are only a rough guide.", "Coordinates of k are in the reciprocal axes of the conventional cell.", "The remaining notes are on the crystal's structure and ground state.", "The gap of a halide in r²SCAN+rVV10 is typically 25 to 35% too narrow, by our tests."], "caution": "Some of these results are doubtful; see the notes after them.", "values": {"electron_mass_mₑ": 1.5, "electron_masses_by_direction_mₑ": {"in the ab plane": 1.7, "along c": 1.2}, "electron_density_of_states_mass_mₑ": 3.3, "effective_density_of_conduction_states_at_300_K_per_cm3": 1.5e+20, "conduction_bottom_at": "zone-boundary point k = (0, 0.5, 1)", "distance_to_the_next_conduction_band_eV": 0.64, "hole_mass_mₑ": 3.9, "hole_masses_by_direction_mₑ": {"in the ab plane": 4.0, "along c": 3.8}, "hole_density_of_states_mass_mₑ": 13, "effective_density_of_valence_states_at_300_K_per_cm3": 1.2e+21, "valence_top_at": "near k = (0.26, −0.14, 0.05)", "distance_to_the_next_valence_band_eV": 0.0}, "structure": {"cell": {"a": 6.838, "c": 19.211}, "sites": [["Cd", "3a", 0, 0, 0], ["Th", "3b", 0, 0, 0.5], ["Br", "18f", 0.0046, 0.3276, 0.7485]], "relaxed_in": "r²SCAN+rVV10", "starting_structure": "a calculated one from the Alexandria database"}, "ground_state": {"method": "r²SCAN+rVV10", "program": "dft", "energy_above_hull_meV_per_atom": 68, "magnetic_order": "none"}, "notes_on_the_results": {"on_the_method": {"known_error": "We have no test on bands as narrow as its holes', whose masses depend strongly on the functional, and whose real carriers often hop as small polarons."}}, "run_times": {"this_property": ["r²SCAN+rVV10 single point with band energies, 2 runs (8 atoms, 50 k-points): 7 s (bands at 1 k-point) and 13 s (bands at 40 k-points) on 4 vCPUs (Intel Xeon).", "r²SCAN+rVV10 single point with band energies, 4 runs (8 atoms, 50 k-points): from 11 s (bands at 283 k-points) to 15 s (bands at 320 k-points) on 16 vCPUs (Intel Xeon), summing to 53 s.", "BoltzTraP2, band interpolation and Boltzmann transport (8 atoms, 8 bands, 553 irreducible k-points): 8 s on 4 vCPUs (Intel Xeon).", "Together these used 16 vCPU-minutes."]}}